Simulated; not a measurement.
{"formula": "YIr2Al10", "space_group": "Cmcm", "property": "electric field gradients and quadrupole couplings", "method": {"name": "r²SCAN", "program": "dft", "known_error": "These runs use's own PAW data, which differ from the ground state's."}, "notes": ["The gradients are for atoms at rest. Vzz is the tensor's principal value of largest size. A coupling is the size of eQVzz/h, for the isotope's tabulated quadrupole moment Q (Stone, IAEA, INDC(NDS)-0833, 2021). A site's number counts its element's sites in the structure's order.", "Spin–orbit coupling is left out, which can move the gradients at and beside Ir. In our tests it moved some heavy elements' by next to nothing, and Bi's in Bi₂Se₃ by over half."], "caution": "Some of these results are doubtful; see the notes after them.", "values": {"sites": {"Y": {"Vzz_1e21_V_per_m2": 2.47, "asymmetry": 0.67}, "Ir": {"Vzz_1e21_V_per_m2": 3.28, "asymmetry": 0.87, "Vzz_axis": "at 17° to its shortest bond (to Al)", "isotope": "191Ir", "quadrupole_coupling_size_MHz": 64.8, "highest_NQR_line_MHz": 36.2}, "Al1": {"Vzz_1e21_V_per_m2": -3.38, "asymmetry": 0.2, "isotope": "27Al", "quadrupole_coupling_size_MHz": 12.0, "highest_NQR_line_MHz": 3.57}, "Al2": {"Vzz_1e21_V_per_m2": 1.85, "asymmetry": 0.3, "isotope": "27Al", "quadrupole_coupling_size_MHz": 6.57, "highest_NQR_line_MHz": 1.94}, "Al3": {"Vzz_1e21_V_per_m2": 2.59, "asymmetry": 0.12, "isotope": "27Al", "quadrupole_coupling_size_MHz": 9.2, "highest_NQR_line_MHz": 2.75}, "Al4": {"Vzz_1e21_V_per_m2": -0.97, "asymmetry": 0.72, "isotope": "27Al", "quadrupole_coupling_size_MHz": 3.45, "highest_NQR_line_MHz": 0.956}, "Al5": {"Vzz_1e21_V_per_m2": 2.43, "asymmetry": 0.4, "isotope": "27Al", "quadrupole_coupling_size_MHz": 8.62, "highest_NQR_line_MHz": 2.51}}}, "structure": {"cell": {"a": 9.001, "b": 10.205, "c": 9.082}, "sites": [["Y", "4c", 0, 0.1278, 0.25], ["Ir", "8d", 0.25, 0.25, 0], ["Al", "8e", 0.219, 0, 0], ["Al", "8f", 0, 0.1562, 0.6034], ["Al", "8f", 0, 0.3799, 0.0548], ["Al", "8g", 0.1467, 0.6278, 0.25], ["Al", "8g", 0.2276, 0.3688, 0.25]], "relaxed_in": "r²SCAN", "starting_structure": "a guess, made by putting other elements into another crystal's structure, and relaxing or resizing it with learned potentials"}, "ground_state": {"method": "r²SCAN", "program": "dft", "energy_above_hull_meV_per_atom": 4, "magnetic_order": "none"}, "notes_on_the_results": {"notes": ["At Ir, a coarser mesh of k-points changes the gradient by 7%.", "By Löwdin's projections in the DFT code, Ir's d orbitals hold 8.18 electrons, and dxy + dx²−y² − (dxz + dyz)/2 − dz² is −0.01, with z along the axis of Vzz. These counts move charge from anions to cations, so they compare only between sites with like neighbours, and to about 0.03 electron. A positive imbalance makes Vzz more positive, but uneven p orbitals, which aren't counted, often outweigh it.", "The gradient at Ir is less sure than the known error says.", "At Y, Al1, Al2, Al3, Al4 and Al5, a coarser mesh of k-points may change the gradient by up to a quarter, or by 0.04 × 10²¹ V/m² where it is small.", "Where the asymmetry is near 1, Vzz's sign and axis say little."]}, "run_times": {"this_property": ["r²SCAN single point with electric field gradients (26 atoms, 256 k-points): 84 s on 4 vCPUs (Intel Xeon).", "r²SCAN single point with electric field gradients on a coarser k-mesh as a check (26 atoms, 128 k-points): 44 s on 4 vCPUs (Intel Xeon).", "r²SCAN single point (26 atoms, 240 k-points): 18 s on 16 vCPUs (AMD EPYC).", "Together these used 13 vCPU-minutes."]}}